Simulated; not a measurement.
{"formula": "Cs3TeSe", "space_group": "P-6", "property": "refractive index and optical absorption", "method": {"name": "r²SCAN+rVV10 by independent particles, moved to HSE06's gap, without excitons, local fields, phonons or spin–orbit coupling", "program": "dft", "known_error": "In our tests on 54 crystals with direct gaps over 1.2 eV, it missed the refractive index measured below the gap by 3% on average, while Abbe numbers were about a quarter too high, and absorption near the edge was often only half the measured."}, "notes": ["Local fields, which are strong in a molecule or a molecular ion, would lower the index most along its bonds, and can halve the birefringence. If p, d or f levels of Te form a band edge, spin–orbit coupling mixes them, which can brighten a weak or forbidden transition, though not one that parity forbids.", "The onsets share the error of HSE06's gap. In our tests on 150 semiconductors to which it gave 1 to 4 eV, HSE06 missed the measured gap by 0.3 eV on average, and was up to about 1 eV too narrow in ionic ones.", "The remaining notes are on the crystal's structure and ground state.", "The gap in r²SCAN+rVV10 is typically 20 to 30% too narrow, by our tests."], "caution": "Some of these results are doubtful; see the notes after them.", "values": {"refractive_index_at_long_wavelengths": 1.99, "electronic_permittivity": 3.98, "refractive_index_at_589_nm": 2.11, "refractive_index_at_589_nm_by_polarisation": {"across c": 2.07, "along c": 2.18}, "birefringence_at_long_wavelengths": 0.094, "birefringence_at_589_nm": 0.109, "abbe_number": null, "onset_of_direct_absorption_at_1_per_μm_eV": 3.44, "onset_above_band_gap_eV": 1.46, "onset_of_direct_absorption_at_10_per_μm_eV": 3.83, "direct_absorption_at_589_nm_per_μm": 0, "efficiency_of_an_ideal_solar_cell_0.5_μm_thick_by_direct_absorption_percent": 6.3}, "structure": {"cell": {"a": 9.563, "c": 5.915}, "sites": [["Cs", "3j", 0.0379, 0.4236, 0], ["Cs", "3k", 0.2806, 0.2441, 0.5], ["Te", "1a", 0, 0, 0], ["Te", "1d", "1/3", "2/3", 0.5], ["Se", "2i", "2/3", "1/3", 0.2966]], "relaxed_in": "r²SCAN+rVV10", "starting_structure": "a calculated one from the Alexandria database"}, "ground_state": {"method": "r²SCAN+rVV10", "program": "dft", "energy_above_hull_meV_per_atom": 0, "magnetic_order": "none"}, "notes_on_the_results": {"notes": ["Every transition is moved up by 0.61 eV, which makes the least direct gap 2.24 eV, as in HSE06. The band gap in HSE06 is 1.98 eV, and without phonons nothing is absorbed between the two.", "The transition across r²SCAN+rVV10's least direct gap, at H, is weak: its Kane energy 2|p|²/m is 0.02 eV, as a mean over polarisations (0.03 across c and 0.00 along c). The first transition at that point whose mean Kane energy is 1 eV or more lies 2.28 eV higher.", "Direct absorption that is under 1 per μm, but can still matter in a thick piece, begins at the least direct gap of 2.24 eV.", "The polarisations' onsets lie close together: their spread, from where one reaches 1 per μm to where all do, is 0.06 eV.", "Up to 9 eV, the mean ε₂, smoothed by 0.1 eV, has peaks of 9.3 at 4.6 eV and 3.3 at 7.5 eV.", "The mean index rises by 0.0816 from 656 to 486 nm, for an Abbe number of 13.6, which doesn't count, since the crystal absorbs at or near those wavelengths.", "Sunlight (AM1.5G) offers 15.1 mA/cm² above the band gap of 1.98 eV, of which a film 500 nm thick on a mirror, with no reflection at its front, absorbs 4.2 by direct transitions. With only the radiative loss of a perfect absorber with that gap, a film's efficiency would be 6.3%.", "Spin–orbit coupling, which is left out, narrows the least direct gap by 0.16 eV, and may move the onsets by as much. The absorption at 589 nm could then be much stronger."]}, "run_times": {"this_property": ["HSE06 single point with band energies (10 atoms, 45 k-points, bands at 4 k-points): 27 s on 16 vCPUs (AMD EPYC 9R45).", "r²SCAN+rVV10 single point with independent-particle optics (10 atoms, 45 k-points, 136 bands, k·p interpolation between the k-points): 46 s on 4 vCPUs (AMD EPYC).", "r²SCAN+rVV10 single point with independent-particle optics (10 atoms, 45 k-points, 1 k-point for the optics, 24 empty bands): 28 s on 4 vCPUs (AMD EPYC).", "Together these used 12 vCPU-minutes."]}}